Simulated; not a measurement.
{"material": "amorphous Si₈₅Al₈Ti₇ oxide", "family": "silicate, aluminate and oxynitride glasses", "design": {"Al": 8, "Mg": 0, "Sr": 0, "La": 0, "Y": 0, "Sc": 0, "Ta": 0, "Ti": 7, "nitrogen": 0}, "nominal_atomic_percent": {"Si": 28.72, "Al": 2.7, "Ti": 2.37, "O": 66.22}, "method": "A learned potential (a NEP fitted to r²SCAN) cooled 16 melts of about 401 atoms from 4022 K at 7 K/ps in LAMMPS. Anions were kept from pairing in the melts, and any percentage of N in the name is of the anions. The densities and neighbours are the potential's, at 300 K, over the 16 that stayed amorphous. The mean coordination counts the anions around a cation, which lie within 2.4 Å of Al, 2.1 Å of Si and 2.55 Å of Ti. The neighbours are counted in the same way. The rest are means over small cells, which the potential quenched faster. r²SCAN in the DFT code relaxed the atoms without spin, in a cell whose volume the potential had set, and HSE06 was run on the result. A gap lies between a cell's highest filled and lowest empty levels at Γ, so tail and defect states count. The formation energy is from the elements' crystals and O₂ and N₂ molecules, with no correction. The quench is many orders of magnitude faster than any real melt's, and the glass has no hydrogen or pores, so a deposited film may be denser or lighter. This composition may crystallise or unmix when it is really melted.", "check_against_measurements": {"summary": "This method's density was compared with 56 measurements on bulk silicate, aluminate and oxynitride glasses, of which 23 were new after the potential's last refit. It was 4% low on average and 11% low at worst, in the only glass with Ta, and a change between two glasses was off by 3.7% (root mean square). Only one glass had Ti, and every one with nitrogen also had Mg, Sr, Sc, Y or La. The number density is the same quantity over the known mean mass, so it has the same errors. No deposited film was compared, and nor was any gap, formation energy or coordination number.", "properties": {"density": {"bar": "met", "least_change_taken_as_resolved": "8%"}, "number density": {"bar": "met", "least_change_taken_as_resolved": "8%"}}}, "density_g_per_cm3": {"mean": 2.222, "standard_error": 0.014}, "atoms_per_nm3": {"mean": 65.194, "standard_error": 0.402}, "mean_coordination": {"mean": 4.013, "standard_error": 0.003}, "formation_energy_ev_per_atom": {"mean": -2.933, "standard_error": 0.003}, "r2scan_gap_ev": {"mean": 3.481, "standard_error": 0.201}, "hse06_gap_ev": {"mean": 4.823, "standard_error": 0.203}, "each_glass_density_g_per_cm3": [2.21, 2.14, 2.331, 2.14, 2.155, 2.269, 2.197, 2.212, 2.271, 2.174, 2.217, 2.245, 2.295, 2.238, 2.213, 2.238], "neighbours": {"Al": {"O": {"number": 3.954, "distance_angstrom": 1.771}}, "Si": {"O": {"number": 3.999, "distance_angstrom": 1.624}}, "Ti": {"O": {"number": 4.25, "distance_angstrom": 1.866}}}, "small_cells": {"asked": 6, "relaxed": 6, "with_hse06": 6, "whose_relaxation_ended_early": 0, "with_crystalline_order": 0}, "run_times": ["a learned potential's quench at 7 K/ps in LAMMPS, 4 melts to a run, 4 runs (400 to 402 atoms): 5,813 to 5,978 s each on 4 vCPUs (AMD EPYC).", "a learned potential's quench of 6 small cells in LAMMPS (80 atoms): 240 s on 4 vCPUs (AMD EPYC).", "r²SCAN relaxation, 6 runs (80 atoms): 26 to 74 s each on 16 vCPUs (AMD EPYC, Intel Xeon).", "r²SCAN single point, 6 runs (80 atoms): 7 to 11 s each on 16 vCPUs (AMD EPYC, Intel Xeon).", "HSE06 single point, 6 runs (80 atoms): 15 to 43 s each on 16 vCPUs (AMD EPYC, Intel Xeon)."]}